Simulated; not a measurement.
{"formula": "LiEuPSe4", "space_group": "Ama2", "property": "relaxed structure and ground state", "method": {"name": "RPBE", "program": "dft", "in_general": "The crystal is relaxed with density functional theory in a plane-wave PAW code, using RPBE, a GGA functional, with spin. DFT starts from a learned potential's guess (PET-MAD or PET-OMat) where that lies near the starting structure, and from the starting structure too where the guess goes far. A few collinear magnetic orders are tried wherever a moment survives, and the relaxation keeps the starting symmetry unless such an order lowers it. All this is at 0 K, for perfectly ordered crystals, without zero-point energy, spin–orbit coupling, a Hubbard U or long-range dispersion forces."}, "notes": ["Eu's 4f electrons are in the valence. Functionals often place such levels poorly, and we haven't tested RPBE on them."], "values": {"volume_Å3_per_atom": 31.28, "density_g_per_cm3": 3.84, "formation_energy_eV_per_atom": -0.859, "band_gap_eV": 0.26, "least_direct_gap_eV": 0.26, "magnetic_order": "antiferromagnetic", "net_spin_moment_μB_per_formula_unit": 0.0, "largest_atomic_spin_moment_μB": 6.81}, "structure": {"cell": {"a": 9.26, "b": 10.371, "c": 9.12}, "sites": [["Li", "4a", 0, 0, 0], ["Eu", "4a", 0, 0, 0.4121], ["P", "4b", 0.25, 0.227, 1.0009], ["Se", "4b", 0.25, 0.049, 0.1571], ["Se", "4b", 0.25, 0.4193, 0.1164], ["Se", "8c", 0.0511, 0.2105, 0.8642]], "relaxed_in": "RPBE", "starting_structure": "a calculated one from the Materials Project", "before_relaxation": {"space_group": "Ama2", "cell": {"a": 9.713, "b": 10.012, "c": 7.593}, "sites": [["Li", "4a", 0, 0, 0], ["Eu", "4a", 0, 0, 0.4746], ["P", "4b", 0.25, 0.2159, 0.9989], ["Se", "4b", 0.25, 0.0291, 0.1695], ["Se", "4b", 0.25, 0.3995, 0.1691], ["Se", "8c", 0.0569, 0.213, 0.8348]]}}, "notes_on_the_results": {"notes": ["Relaxed LiEuPSe₄: space group Ama2, 14 atoms in the primitive cell, 31.28 Å³ per atom, 3.84 g/cm³", "Neighbours: Li has 4 Se (2 at 2.55 and 2 at 2.77 Å) [LiSe₄, with angles of 87, 118, 122 and 124°]. Eu has 6 Se (2 at 3.07, 2 at 3.09 and 2 at 3.32 Å). P has 4 Se (2 at 2.23, 1 at 2.26 and 1 at 2.33 Å). Se1 has 1 P at 2.33 Å, 2 Li at 2.77 Å and 2 Eu at 3.32 Å. Se2 has 1 P at 2.26 Å and 2 Eu at 3.09 Å. Se3 has 1 P at 2.23 Å, 1 Li at 2.55 Å and 1 Eu at 3.07 Å. The shortest Li–Eu distance is 3.76 Å.", "DFT ends in this structure from a learned potential's guess, which lay near the starting structure.", "Formation energy: −0.859 eV per atom, from bcc Li (space group Im-3m), hcp Eu (space group P6_3/mmc, ferromagnetic in RPBE; RPBE puts this form 24 meV per atom lower than bcc Eu), black P (space group Cmce; measured enthalpies usually start from red P or else from white P, which lies higher) and trigonal Se (space group P3_121).", "Magnetism: antiferromagnetic, with no net moment. Spins are parallel out to 4.63 Å, and opposed in all of the Eu–Eu pairs at 6.91 Å and in all at 8.31 Å. The spins form alternating (010) layers, 5.2 Å apart. The moments within atomic spheres, whose radii are about 0.4 of each atom's shortest bond and so grow with it, are Eu ±6.81 μB.", "This is the lowest state found from 14 collinear starts. On the structure relaxed from parallel spins, rougher runs with fewer k-points give the states these energies in meV per Eu, by the share of Eu–Eu pairs that are opposed: this order (none at 4.63 Å and all at 6.91 Å), −2.0; half at 4.63 Å and half at 6.91 Å, −1.2; half at 4.63 Å and all at 6.91 Å, −1.2; none at 4.63 Å and half at 6.91 Å, −1.1; all at 4.63 Å and none at 6.91 Å, −0.5; parallel, 0. With the full k-points, and relaxed only where that promised a gain, this state lies 1.9 meV per Eu below parallel spins. Relaxing this order promised next to no gain, so its structure is the one to which the parallel start relaxed. The list leaves out further states, from −0.4 up.", "Band gap (RPBE): 0.26 eV, direct. That is in the zone of the magnetic cell, which is twice as large as the crystal's primitive cell and folds its bands."]}, "run_times": {"this_calculation": ["RPBE single point, 14 runs (spin-polarised): from 13 s (14 atoms, 32 k-points, light settings) to 93 s (14 atoms, 128 k-points) on 4 vCPUs, summing to 6.8 min.", "RPBE single point, 5 runs (spin-polarised): from 13 s (14 atoms, 96 k-points, light settings) to 57 s (28 atoms, 48 k-points) on 16 vCPUs, summing to 2.9 min.", "RPBE relaxation, 2 runs (14 atoms, spin-polarised): 14 s (60 k-points, 2 steps) and 90 s (108 k-points, 12 steps) on 16 vCPUs.", "RPBE single point with band energies, 2 runs (28 atoms, 48 k-points, spin-polarised): 1.8 min (bands at 21 k-points) and 1.9 min (bands at 66 k-points) on 16 vCPUs (AMD EPYC).", "Together these used 2.7 vCPU-hours."]}}